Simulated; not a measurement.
{"formula": "Na2ZnU2(C2O4)6·4H2O", "space_group": "P-1", "property": "altermagnetism and spin splitting", "method": {"name": "r²SCAN+U (U = 1 eV on uranium)", "program": "dft", "known_error": "Its classing of a given order agreed with a second analysis for all 137 antiferromagnets in our tests, so it is as sure as the calculated order and structure."}, "notes": ["These values belong to the calculated collinear order, which may well not be the real one, and another order would have others.", "In the calculated order, spins are opposed in all of the U–U pairs at 6.37 Å and in none at 6.46 Å. The real crystal's pattern can be another.", "The values leave out spin–orbit coupling.", "The remaining notes are on the crystal's structure and ground state.", "The moments on uranium are the spins alone, without the orbital moment, which opposes the spin and is usually as large or larger. The real moments on uranium, and their order, may be quite different, or they may vanish.", "In our tests on UO₂, CeO₂ and CeF₃, the gap in r²SCAN+U was about 1 to 3 eV too narrow (against the measured gaps in Chen and Kaltsoyannis, J. Phys. Chem. C 126, 11426, 2022; Lukens et al., Chemical Science, 2023; and Itoh et al., Journal of Luminescence, 2009).", "With spin–orbit coupling a gap in r²SCAN+U is usually too narrow, so it needn't be nearer the real one than the gap without.", "r²SCAN+U can choose the wrong magnetic order, or give one to a crystal that really has none."], "caution": "The crystal's structure or ground state is in some doubt; see the notes after the results.", "values": {"is_altermagnet": false, "largest_spin_moment_within_a_sphere_μB": 1.75}, "structure": {"cell": {"a": 6.456, "b": 7.834, "c": 12.825, "alpha": 76.09, "beta": 85.01, "gamma": 68.29}, "sites": [["Na", "2i", 0.2531, 0.8319, 0.2889], ["Zn", "1a", 0, 0, 0], ["U", "2i", 0.2635, 0.3349, 0.3026], ["H", "2i", 0.1547, 0.1967, 0.8302], ["H", "2i", 0.2514, 0.9865, 0.8184], ["H", "2i", 0.3174, 0.054, 0.0986], ["H", "2i", 0.4178, 0.8497, 0.076], ["C", "2i", 0.0251, 0.5907, 0.4786], ["C", "2i", 0.1889, 0.7567, 0.727], ["C", "2i", 0.195, 0.5917, 0.0588], ["C", "2i", 0.2835, 0.5499, 0.7202], ["C", "2i", 0.3065, 0.3887, 0.0416], ["C", "2i", 0.4729, 0.9307, 0.4752], ["O", "2i", 0.0188, 0.1651, 0.2717], ["O", "2i", 0.0428, 0.2857, 0.4679], ["O", "2i", 0.1327, 0.5993, 0.3921], ["O", "2i", 0.1329, 0.7267, 0.9799], ["O", "2i", 0.1467, 0.4703, 0.7237], ["O", "2i", 0.1747, 0.6023, 0.1563], ["O", "2i", 0.2039, 0.0669, 0.8705], ["O", "2i", 0.2836, 0.941, 0.1009], ["O", "2i", 0.3261, 0.2627, 0.1292], ["O", "2i", 0.3284, 0.8319, 0.7316], ["O", "2i", 0.3666, 0.3602, 0.952], ["O", "2i", 0.388, 0.9958, 0.3824], ["O", "2i", 0.485, 0.233, 0.4705], ["O", "2i", 0.4912, 0.4777, 0.712]], "relaxed_in": "r²SCAN+U (U = 1 eV on uranium)", "starting_structure": "a measured one from the Crystallography Open Database"}, "ground_state": {"method": "r²SCAN+U", "program": "dft", "energy_above_hull_meV_per_atom": 46, "magnetic_order": "antiferromagnetic", "kind_of_order_is_decided_in_this_method": false}, "notes_on_the_results": {"notes": ["It isn't an altermagnet, since an inversion takes one spin's atoms to the other's, which makes the two spins' bands the same at every k-point. None of the orders that were searched is one.", "The remaining notes are on the crystal's structure and ground state.", "The magnetic order is undecided, since the lowest states are too close to rank with confidence.", "The gap depends on the order: in r²SCAN+U and on the same k-points, another state, with a net moment of 4.0 μB per formula unit, has a gap that is 0.05 eV narrower.", "The ground state's band edges weren't searched for again with spin–orbit coupling, so its gap with that may be too wide."]}}